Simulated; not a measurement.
{"formula": "TiVZn2", "space_group": "P4/mmm", "property": "electric field gradients and quadrupole couplings", "method": {"name": "r²SCAN", "program": "dft", "known_error": "In our tests on 74 crystals, none a known magnet or with a U, 83 quadrupole couplings lay typically 10% from the measured ones, but small ones can be far off, and in four salts with nearly degenerate d orbitals Fe's Mössbauer splittings were mostly 1.6 to 3 times too large."}, "notes": ["The gradients are for atoms at rest. Vzz is the tensor's principal value of largest size. A coupling is the size of eQVzz/h, for the isotope's tabulated quadrupole moment Q (Stone, IAEA, INDC(NDS)-0833, 2021).", "The gradients are those of the magnetic state, whose order, uneven filling of the orbitals or slight distortion can give a site a gradient or an asymmetry that the structure's symmetry forbids. Where it makes a site's atoms differ, the largest is given. An NQR line leaves out the hyperfine field of that order, which would split it.", "The remaining notes are on the crystal's structure and ground state.", "r²SCAN can give a metal moments that are too large, or that the real one lacks, and can choose the wrong order."], "caution": "Some of these results are doubtful; see the notes after them.", "structure": {"cell": {"a": 3.829, "c": 3.969}, "sites": [["Ti", "1a", 0, 0, 0], ["V", "1c", 0.5, 0.5, 0], ["Zn", "2e", 0, 0.5, 0.5]], "relaxed_in": "r²SCAN", "starting_structure": "a calculated one from the Alexandria database"}, "values": {"sites": {"Ti": {"Vzz_1e21_V_per_m2": 1.81, "asymmetry": 0.31, "isotope": "49Ti", "quadrupole_coupling_size_MHz": 10.8, "highest_NQR_line_MHz": 2.29}, "V": {"Vzz_1e21_V_per_m2": -0.27, "asymmetry": 0.72, "Vzz_axis": "at right angles to c (towards a neighbouring Ti)", "isotope": "51V", "quadrupole_coupling_size_MHz": 0.344, "highest_NQR_line_MHz": 0.07}, "Zn": {"Vzz_1e21_V_per_m2": -5.05, "asymmetry": 0.19, "isotope": "67Zn", "quadrupole_coupling_size_MHz": 14.9, "highest_NQR_line_MHz": 4.43}}}, "ground_state": {"method": "r²SCAN", "program": "dft", "energy_above_hull_meV_per_atom": 60, "magnetic_order": "antiferromagnetic"}, "notes_on_the_results": {"notes": ["By Löwdin's projections, V's d orbitals hold 4.13 electrons, and dxy + dx²−y² − (dxz + dyz)/2 − dz² is −0.04, with z along the axis of Vzz. These counts move charge from anions to cations, so they compare only between sites with like neighbours, and to about 0.03 electron. A positive imbalance makes Vzz more positive, but uneven p orbitals, which aren't counted, often outweigh it.", "At Ti and Zn, a coarser mesh of k-points may change the gradient by up to a quarter, or by 0.04 × 10²¹ V/m² where it is small.", "The remaining notes are on the crystal's structure and ground state.", "In its magnetic order, a distortion strains the crystal by up to 1.0%, which is averaged out in the structure that is given."]}, "run_times": {"this_property": ["r²SCAN single point with electric field gradients, 2 runs (8 atoms, spin-polarised): 37 s (1,536 k-points) and 56 s (15×15×15 k-mesh) on 16 vCPUs (AMD EPYC).", "r²SCAN single point (8 atoms, 12×12×12 k-mesh, spin-polarised): 47 s on 16 vCPUs (AMD EPYC).", "Together these used 37 vCPU-minutes."]}}